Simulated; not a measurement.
{"formula": "Cs2PdF6", "space_group": "Fm-3m", "property": "Bader charges", "method": {"name": "r²SCAN, with Bader's analysis of the density", "program": "our DFT code", "known_error": "In our tests on over 100 crystals, our DFT code's and VASP's mean charges of an element differed by 0.01 e in the median, and by about 0.3 e at most, in perchlorates, where our DFT code's match a calculation with all the electrons."}, "notes": ["A Bader charge is not an oxidation state: in a salt it's usually smaller, and in an alloy it also counts how the atoms share the space.", "Our own script averages the atoms' charges, and gives any maximum of the density on a bond between two like atoms of a non-metal or metalloid to those atoms.", "The remaining notes are on the crystal's structure and ground state.", "In our tests on compounds of Rh, Ir, Pd, Pt or Au with oxygen or a halogen, the gap in r²SCAN was typically 30 to 50% narrower than HSE06's, which may itself be too wide."], "caution": "The crystal's structure or ground state is in some doubt; see the notes after the results.", "values": {"mean_charges_e": {"Cs": 0.94, "Pd": 1.86, "F": -0.62}, "mean_basin_volumes_Å3": {"Cs": 34.8, "Pd": 10.2, "F": 15.8}}, "structure": {"cell": {"a": 9.012}, "sites": [["Cs", "8c", 0.25, 0.25, 0.25], ["Pd", "4a", 0, 0, 0], ["F", "24e", 0.213, 0, 0]], "relaxed_in": "r²SCAN", "starting_structure": "a measured one from the Crystallography Open Database"}, "ground_state": {"method": "r²SCAN", "program": "our DFT code", "energy_above_hull_meV_per_atom": 0, "magnetic_order": "none"}, "notes_on_the_results": {"notes": ["The basins leave out 5% of the cell, where the density is under 0.001 electrons per bohr³.", "The remaining notes are on the crystal's structure and ground state.", "Only estimates put some other structures of this formula higher, so one may still be lower. They rest partly on a stored DFT result in our DFT code's r²SCAN+rVV10, shifted by a fit to the scale of our DFT code's r²SCAN, and partly on a structure that a learned potential relaxed, and DFT didn't."]}, "run_times": {"this_property": ["Our DFT code, r²SCAN single point with Bader charges (9 atoms, 6×6×6 k-mesh): 5 s on 4 vCPUs (AMD EPYC)."]}}